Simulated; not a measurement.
{"formula": "Fe3AuO", "space_group": "Cmcm", "property": "magnetic ground state among collinear orders", "method": {"name": "r²SCAN", "program": "dft", "known_error": "On metals of V to Ni other than oxides and halides in our tests, it told rightly whether a magnet has a net moment or is an antiferromagnet in 82 of 96, made strong magnets' net moments 14% too large on average, and gave moments to 13 of 22 that have no magnetic order. Its competing phases and elements may have used any of our builds. Put on one zero, their energies agreed within 0.13 meV per atom in nine of ten, but about one magnetic run in fifty ended in another state."}, "notes": ["The moments are spins alone, and a site's is that within a sphere whose radius is about 0.4 of its atom's shortest bond.", "A label such as Fe1 counts that element's sites, in the structure's order.", "The values with spin–orbit coupling rest on a further run, with no atom moved and the spins started along c. All the others leave it out.", "Moments that are too large can reverse the polarisation's sign, as they do in iron.", "In our tests r²SCAN made most magnetic metals' net moments too large, a few by over half. A weak moment can be several times too large, and even a large one may not be real.", "r²SCAN puts the magnetic metals Cr, Fe and Co too low in energy beside many of their compounds, so this crystal's energy above the hull may be too high."], "caution": "Some of these results are doubtful; see the notes after them.", "values": {"magnetic_order": "ferromagnetic", "kind_of_order_is_decided_in_this_method": true, "net_moment_μB_per_formula_unit": 9.6, "magnetisation_T": 1.8, "site_moments_μB": {"Fe1": 3.13, "Fe2": 3.09, "Au": 0.07, "O": 0.23}, "spin_polarisation_at_fermi_level_percent": -40, "with_spin_orbit": {"sizes_of_spin_moments_μB": {"Fe": 3.11, "O": 0.23}, "net_spin_moment_μB_per_formula_unit": 9.62}, "without_it_on_the_same_k_points": {"sizes_of_spin_moments_μB": {"Fe": 3.1, "O": 0.23}, "net_spin_moment_μB_per_formula_unit": 9.59}, "list_of_orders": [{"order": "parallel spins", "energy_meV_per_magnetic_atom": 0}, {"order": "spins opposed in none of the Fe2–Fe2 pairs at 2.60 Å, none of the Fe1–Fe2 pairs at 2.81 Å, all of the Fe2–Fe2 pairs at 3.01 Å, all at 4.09 Å and all of the Fe1–Fe1 pairs at 4.40 Å", "energy_meV_per_magnetic_atom": 97}, {"order": "spins opposed in none of the Fe2–Fe2 pairs at 2.60 Å, half of the Fe1–Fe2 pairs at 2.81 Å, none of the Fe2–Fe2 pairs at 3.01 Å, none at 4.09 Å and all of the Fe1–Fe1 pairs at 4.40 Å", "energy_meV_per_magnetic_atom": 123}]}, "structure": {"cell": {"a": 2.77, "b": 10.223, "c": 8.804}, "sites": [["Fe", "4c", 0, 0.0011, 0.25], ["Fe", "8f", 0, 0.3549, 0.528], ["Au", "4c", 0, 0.2677, 0.25], ["O", "4a", 0, 0, 0]], "relaxed_in": "r²SCAN", "starting_structure": "a calculated one from the Alexandria database"}, "ground_state": {"method": "r²SCAN", "program": "dft", "energy_above_hull_meV_per_atom": 230}, "notes_on_the_results": {"notes": ["By their coarse meshes of k-points, the list's energies can be several meV off.", "The polarisation is averaged over about 0.1 eV, and is negative since it favours the minority spin.", "The crystal's relaxation began in space group C222_1 with 10 atoms in the primitive cell, and ended within 0.03 Å of the higher symmetry of space group Cmcm.", "The search of magnetic orders also led to another form, with space group Amm2 and 12.62 Å³ per atom, which is 10 meV per atom lower, and which the energy above the hull doesn't count. That form is ferromagnetic, with moments of up to 3.23 μB within atomic spheres.", "The pairs that O bridges at over 140° are Fe–O–Fe at 4.09 Å (180°) and 4.40 Å (180°).", "This is the lowest state, but for one that is told of below, found from 20 collinear starts. The list's distances and energies, per Fe, are from rougher runs with fewer k-points, on the structure relaxed from parallel spins. With the two compared states relaxed and with the full k-points, the best other state (spins opposed in none of the Fe2–Fe2 pairs at 2.60 Å, half of Fe1–Fe2 at 2.81 Å, all of Fe2–Fe2 at 3.01 Å, all at 4.09 Å and none of Fe1–Fe1 at 4.40 Å) lies 56 meV per Fe higher. The list leaves out further states, from +125 up.", "The best other state, which lay at +125 meV per Fe in the rougher runs, has relaxed into a structure that differs from the ground state's by a strain of up to 4.5% and shifts of up to 0.38 Å. A start with parallel spins that is relaxed from there ends in another form, 10 meV per atom below the one whose results are given here. So the difference between the orders holds a change of structure, and isn't only a coupling of the spins."]}}